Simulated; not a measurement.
{"formula": "C10H8Br2CdI2N2", "space_group": "P2_1/c", "property": "band gap under pressure", "method": {"name": "r²SCAN+rVV10, from cells of slightly less and more volume with the shape and atoms relaxed, at 0 K", "program": "dft", "known_error": "In our tests of r²SCAN on nine mostly stiff crystals without moments, the gap's dE/d ln V was on average 1.0 eV from the measured one and its dE/dP 7 meV per GPa, though a soft crystal's error per GPa can be many times that."}, "notes": ["Its molecules, chains or layers are only weakly bound to one another, so the modulus, and any slope per GPa, is rough.", "The slopes leave out spin–orbit coupling, which can change them.", "The remaining notes are on the crystal's structure and ground state.", "The gap in r²SCAN+rVV10 is typically 20 to 30% too narrow, by our tests."], "caution": "Some of these results are doubtful; see the notes after them.", "structure": {"cell": {"a": 4.127, "b": 15.089, "c": 12.101, "beta": 88.1}, "sites": [["N", "4e", 0.0057, 0.1566, 0.9531], ["H", "4e", -0.0246, 0.0941, 0.3781], ["H", "4e", 0.2333, 0.709, 0.25], ["H", "4e", 0.2, 0.632, 0.6968], ["H", "4e", 0.2153, 0.1939, 0.0989], ["Cd", "2a", 0, 0, 0], ["C", "4e", -0.0147, 0.1639, 0.3986], ["C", "4e", 0.1295, 0.728, 0.1724], ["C", "4e", 0.1132, 0.6834, 0.6428], ["C", "4e", 0.118, 0.2177, 0.0222], ["C", "4e", 0.1137, 0.1927, 0.4968], ["I", "4e", 0.5044, 0.534, 0.3283], ["Br", "4e", 0.2832, 0.1108, 0.5985]], "relaxed_in": "r²SCAN+rVV10", "starting_structure": "a measured one from the Crystallography Open Database"}, "values": {"gap_slope_with_pressure_meV_per_GPa": 28.7, "gap_slope_with_log_volume_eV": -0.28, "least_direct_gap_slope_with_log_volume_eV": 0.63, "hydrostatic_bulk_modulus_GPa": 9.7}, "ground_state": {"method": "r²SCAN+rVV10", "program": "dft", "energy_above_hull_meV_per_atom": 305, "band_gap_eV": 2.89, "band_gap_with_spin_orbit_eV": 2.79, "magnetic_order": "none"}, "notes_on_the_results": {"notes": ["With 2% less and more volume (steps of 0.02 in ln V), and the shape and atoms relaxed, the pressure changes by +0.21 and −0.18 GPa, which is a bulk modulus of 9.7 GPa. Each 1% of volume changes a by 0.14%, b by −0.12% and c by 0.96%, and the angles too.", "The r²SCAN+rVV10 gap changes by +4 meV when squeezed and by −7 meV when stretched, so dE/d ln V is −0.28 eV and dE/dP is 28.7 meV per GPa.", "The least direct gap changes by −11 meV when squeezed and by +14 meV when stretched, so its dE/d ln V is 0.63 eV and its dE/dP is −64.8 meV per GPa.", "A slope of under 1 eV in the volume is within the method's error, so even its sign is unsure.", "The remaining notes are on the crystal's structure and ground state.", "Its cell's c ends 7% shorter than in the measured structure from which it began. The calculation leaves out thermal and zero-point expansion."]}, "run_times": {"this_property": ["r²SCAN+rVV10 relaxation in a fixed cell, 9 runs (50 atoms, 56 k-points): from 22 s (1 step) to 1.8 min (3 steps) on 16 vCPUs, summing to 9.9 min.", "r²SCAN+rVV10 single point with band energies, 3 runs (50 atoms, 12 k-points, bands at 44 k-points): 15 to 28 s each on 16 vCPUs (AMD EPYC), summing to 66 s.", "Together these used 2.9 vCPU-hours."]}}